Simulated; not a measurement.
{"formula": "VRu3Si", "space_group": "Cmcm", "property": "Mössbauer parameters", "of": {"nucleus": "99Ru"}, "method": {"name": "r²SCAN", "program": "dft", "known_error": "In our tests its isomer shifts missed 11 measured ones by 0.06 mm/s on average, of a range of 1.9."}, "notes": ["The parameters are for atoms at rest. Velocities are for the γ ray of 89.4 keV. The coupling is eQVzz, for the excited level's tabulated quadrupole moment Q of +231 mb (Stone, IAEA, INDC(NDS)-0833, 2021). A site's number counts its element's sites in the structure's order.", "The isomer shift is against Ru metal, from the density at the nucleus by a straight line that is fitted to the measured shifts of 11 sites. Four of those are complex ions, which we calculated in salts of our own choice. We haven't compared this nucleus's calculated couplings with measured ones."], "values": {"sites": {"Ru1": {"isomer_shift_mm_per_s": -0.24, "quadrupole_coupling_mm_per_s": 0.19, "Vzz_1e21_V_per_m2": 2.43, "asymmetry": 0.04, "Vzz_axis": "along b"}, "Ru2": {"isomer_shift_mm_per_s": -0.32, "quadrupole_coupling_mm_per_s": 0.19, "Vzz_1e21_V_per_m2": 2.47, "asymmetry": 0.36, "Vzz_axis": "along b"}, "Ru3": {"isomer_shift_mm_per_s": -0.21, "quadrupole_coupling_mm_per_s": 0.28, "Vzz_1e21_V_per_m2": 3.61, "asymmetry": 0.38, "Vzz_axis": "along b"}}, "mean_isomer_shift_mm_per_s": -0.25}, "structure": {"cell": {"a": 4.131, "b": 15.341, "c": 4.126}, "sites": [["V", "4c", 0, 0.1482, 0.25], ["Ru", "4c", 0, 0.5616, 0.25], ["Ru", "4c", 0, 0.7497, 0.25], ["Ru", "4c", 0, 0.9375, 0.25], ["Si", "4c", 0, 0.3463, 0.25]], "relaxed_in": "r²SCAN", "starting_structure": "a calculated one from the Alexandria database"}, "ground_state": {"method": "r²SCAN", "program": "dft", "energy_above_hull_meV_per_atom": 62, "magnetic_order": "none"}, "notes_on_the_results": {"notes": ["By Löwdin's projections, Ru1's d orbitals hold 7.35 electrons, and dxy + dx²−y² − (dxz + dyz)/2 − dz² is +0.01, with z along the axis of Vzz; Ru2's d orbitals hold 7.49 electrons, and dxy + dx²−y² − (dxz + dyz)/2 − dz² is +0.07, with z along the axis of Vzz; Ru3's d orbitals hold 7.36 electrons, and dxy + dx²−y² − (dxz + dyz)/2 − dz² is +0.05, with z along the axis of Vzz. These counts move charge from anions to cations, so they compare only between sites with like neighbours, and to about 0.03 electron. A positive imbalance makes Vzz more positive, but uneven p orbitals, which aren't counted, often outweigh it."]}, "run_times": {"this_property": ["r²SCAN single point with electric field gradients, 2 runs (10 atoms): 21 s (1,584 k-points) and 61 s (2,940 k-points) on 16 vCPUs (Intel Xeon).", "r²SCAN single point (10 atoms, 672 k-points): 91 s on 4 vCPUs (Intel Xeon).", "Together these used 28 vCPU-minutes."]}}